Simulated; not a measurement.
{"formula": "Cu2In", "space_group": "P6_3/mmc", "property": "Raman spectrum", "method": {"name": "harmonic modes at Γ, from force constants by perturbation theory in r²SCAN", "program": "The DFT code, with our own scripts for the modes and their symmetries", "known_error": "In our tests on 8 metals, half of 23 measured Raman lines were met within 2.1%, but three were 13 to 15% off; none of those crystals had an imaginary mode at Γ."}, "notes": ["The lines' areas aren't calculated.", "The k-points can move a metal's low modes far: in our tests a denser mesh raised one by half in one metal, and made a large imaginary one real in another.", "The remaining notes are on the crystal's structure and ground state.", "A real form can lie above another if it is made at high pressure or temperature. DFT can also misrank two forms, as r²SCAN puts rutile above anatase, and hcp Co above bcc."], "caution": "Some of these results are doubtful; see the notes after them.", "values": {"lines_allowed_by_symmetry": 2, "strongest_line_cm-1": null, "strongest_line_percent_of_area": null, "strongest_line_efficiency_1e-9_per_cm_per_sr": null, "total_efficiency_1e-9_per_cm_per_sr": null, "lines": [{"frequency_cm-1": 25, "symmetry": "E2g", "kinetic_energy_and_motion": "In 54%, Cu 46%"}, {"frequency_cm-1": 211, "symmetry": "E2g", "kinetic_energy_and_motion": "Cu 54%, In 46%"}], "optical_modes_by_where_symmetry_allows_them": {"Raman": "2E2g", "infrared": "2A2u + 2E1u", "neither Raman nor infrared": "2B1g + B2u + E2u"}}, "structure": {"cell": {"a": 4.405, "c": 5.31}, "sites": [["Cu", "2a", 0, 0, 0], ["Cu", "2c", "1/3", "2/3", 0.25], ["In", "2d", "1/3", "2/3", 0.75]], "relaxed_in": "r²SCAN", "starting_structure": "a calculated one from the Materials Project"}, "ground_state": {"method": "r²SCAN", "program": "dft", "energy_above_hull_meV_per_atom": 105, "magnetic_order": "none"}, "notes_on_the_results": {"notes": ["In r²SCAN the crystal has no gap, so any laser would be in resonance.", "No strongest line or area counts as a value, since the structure is unstable as calculated.", "An imaginary frequency means that in r²SCAN the crystal would distort along that vibration. Moving the atoms along the vibration at 45i cm⁻¹ would lower the space group to P-3m1.", "An imaginary mode, B1g at 45i cm⁻¹, isn't Raman-active, and so isn't among the lines.", "Its harmonic spectrum, by frozen waves, has a mode of 44i cm⁻¹ at Γ, so the crystal may distort at 0 K, and all of this is for the undistorted structure.", "The remaining notes are on the crystal's structure and ground state.", "Another structure of this formula, one from Alexandria in space group Fd-3m, lies 102 meV per atom below the crystal."]}, "run_times": {"this_property": ["r²SCAN DFPT Γ-point phonons with their ground state (6 atoms, 1,210 k-points): 4.9 min on 16 vCPUs (AMD EPYC)."]}}